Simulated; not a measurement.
{"formula": "C12H12BrPS", "space_group": "P-1", "property": "band gap", "method": {"name": "HSE06, without phonons or spin–orbit coupling, but for the values that name the coupling", "program": "dft", "known_error": ""}, "notes": ["Coordinates of k are in the reciprocal axes of the conventional cell."], "structure": {"cell": {"a": 7.362, "b": 7.484, "c": 11.861, "alpha": 94.87, "beta": 98.17, "gamma": 110.43}, "sites": [["C", "2i", 0.0181, 0.2274, -0.0174], ["C", "2i", 0.0589, 0.6967, 0.933], ["C", "2i", 0.0653, 0.4236, 0.1641], ["C", "2i", 0.1538, 0.7823, 0.5369], ["C", "2i", 0.22, 0.2716, -0.005], ["C", "2i", 0.2381, 0.0704, 0.3694], ["C", "2i", 0.258, 0.7578, 0.4416], ["C", "2i", 0.2688, 0.4683, 0.1764], ["C", "2i", 0.3033, 0.904, 0.3608], ["C", "2i", 0.3186, 0.6096, 0.4205], ["C", "2i", 0.3459, 0.3922, 0.0919], ["C", "2i", 0.404, 0.8617, 0.2829], ["H", "2i", 0.0046, 0.4843, 0.2289], ["H", "2i", 0.0043, 0.7719, 0.5014], ["H", "2i", 0.0796, 0.8664, 0.0931], ["H", "2i", 0.077, 0.0193, 0.3455], ["H", "2i", 0.1457, 0.6725, 0.5928], ["H", "2i", 0.2776, 0.1456, 0.4576], ["H", "2i", 0.2162, 0.7276, 0.9444], ["H", "2i", 0.2273, 0.9248, 0.5884], ["H", "2i", 0.2794, 0.2131, 0.9288], ["H", "2i", 0.3018, 0.4942, 0.4722], ["H", "2i", 0.3022, 0.1719, 0.3122], ["H", "2i", 0.504, 0.4282, 0.103], ["P", "2i", 0.4358, 0.6355, 0.298], ["S", "2i", 0.2923, 0.3541, 0.6858], ["Br", "2i", 0.5031, 1.0066, 0.1696]], "relaxed_in": "r²SCAN+rVV10", "starting_structure": "a measured one from the Crystallography Open Database"}, "values": {"band_gap_eV": 3.42, "gap_type": "indirect, but nearly direct", "valence_top_at": "zone-boundary point k = (0, 0, 0.5)", "conduction_bottom_at": "Γ", "least_direct_gap_eV": 3.43, "least_direct_gap_at": "zone-boundary point k = (0, 0, 0.5)", "band_gap_with_spin_orbit_eV": 3.42}, "ground_state": {"method": "r²SCAN+rVV10", "program": "dft", "energy_above_hull_meV_per_atom": 179, "band_gap_eV": 2.6, "magnetic_order": "none"}, "notes_on_the_results": {"notes": ["At their nearest, the two edges' k-points lie 0.27 Å⁻¹ apart.", "Spin–orbit coupling doesn't change the gap in r²SCAN on this structure, and so is taken not to change HSE06's.", "The remaining notes are on the crystal's structure and ground state.", "Its volume ends 6% smaller than in the measured structure from which it began. The calculation leaves out thermal and zero-point expansion."]}, "run_times": {"this_property": ["HSE06 single point with band energies (54 atoms, 18 k-points, bands at 6 k-points): 31 s on 32 vCPUs (Intel Xeon).", "r²SCAN single point, 2 runs (54 atoms): 12 s (18 k-points) and 29 s (75 k-points) on 16 vCPUs (Intel Xeon).", "r²SCAN single point with band energies, 3 runs (54 atoms, 18 k-points): from 9 s (bands at 30 k-points) to 49 s (bands at 95 k-points) on 16 vCPUs, summing to 74 s.", "r²SCAN+SOC single point with band energies (54 atoms, 18 k-points, with a search for the band edges over many further k-points): 42 s on 16 vCPUs (Intel Xeon).", "Together these used 58 vCPU-minutes.", "Of these, the runs added for a study of the band edges with spin–orbit coupling (methods run: r²SCAN, r²SCAN+SOC) used 42 vCPU-minutes.", "A calculation may also rest on runs that weren't added for it."]}}